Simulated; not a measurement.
{"formula": "Pt2ZnAl", "space_group": "I4/mmm", "property": "electric field gradients and quadrupole couplings", "method": {"name": "r²SCAN", "program": "dft", "known_error": "These runs use's own PAW data, which differ from the ground state's."}, "notes": ["The gradients are for atoms at rest. Vzz is the tensor's principal value of largest size. A coupling is the size of eQVzz/h, for the isotope's tabulated quadrupole moment Q (Stone, IAEA, INDC(NDS)-0833, 2021).", "Spin–orbit coupling is left out, which can move the gradients at and beside Pt. In our tests it moved some heavy elements' by next to nothing, and Bi's in Bi₂Se₃ by over half.", "We haven't compared a gradient at Pt with measurement, so the known error doesn't cover it."], "caution": "Some of these results are doubtful; see the notes after them.", "structure": {"cell": {"a": 4.006, "c": 7.079}, "sites": [["Pt", "4d", 0, 0.5, 0.25], ["Zn", "2a", 0, 0, 0], ["Al", "2b", 0, 0, 0.5]], "relaxed_in": "r²SCAN", "starting_structure": "a calculated one from the Alexandria database"}, "values": {"sites": {"Pt": {"Vzz_1e21_V_per_m2": 13.9, "asymmetry": 0.0, "Vzz_axis": "along c"}, "Zn": {"Vzz_1e21_V_per_m2": -2.12, "asymmetry": 0.0, "isotope": "67Zn", "quadrupole_coupling_size_MHz": 6.25, "highest_NQR_line_MHz": 1.88}, "Al": {"Vzz_1e21_V_per_m2": -0.96, "asymmetry": 0.0, "isotope": "27Al", "quadrupole_coupling_size_MHz": 3.42, "highest_NQR_line_MHz": 1.03}}}, "ground_state": {"method": "r²SCAN", "program": "dft", "energy_above_hull_meV_per_atom": 27, "magnetic_order": "none"}, "notes_on_the_results": {"notes": ["By Löwdin's projections in the DFT code, Pt's d orbitals hold 9.14 electrons, and dxy + dx²−y² − (dxz + dyz)/2 − dz² is −0.06, with z along the axis of Vzz. These counts move charge from anions to cations, so they compare only between sites with like neighbours, and to about 0.03 electron. A positive imbalance makes Vzz more positive, but uneven p orbitals, which aren't counted, often outweigh it.", "The gradient at Pt is what is left of large parts that cancel.", "At Zn and Al, a coarser mesh of k-points may change the gradient by up to a quarter, or by 0.04 × 10²¹ V/m² where it is small.", "The remaining notes are on the crystal's structure and ground state.", "Another structure of this formula, one from Alexandria in space group P4/mmm, lies 11 meV per atom below the crystal."]}, "run_times": {"this_property": ["r²SCAN single point with electric field gradients (4 atoms, 18,000 k-points): 42 s on 4 vCPUs (Intel Xeon).", "r²SCAN single point with electric field gradients on a coarser k-mesh as a check (4 atoms, 6,400 k-points): 20 s on 4 vCPUs (Intel Xeon).", "r²SCAN single point (4 atoms, 3,888 k-points): 12 s on 4 vCPUs (AMD EPYC).", "Together these used 4.9 vCPU-minutes."]}}